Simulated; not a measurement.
{"fragment": "CHC(O)CHCO", "formula": "C4H2O2", "face": "Ru(10-11)", "about": "Part of a network of reactions for the thermal atomic layer deposition of Ru on itself. The slab was cut from the crystal at rev-vdW-DF2's lattice (a = 2.711, c = 4.276 Å), and is 6.5 Å thick, with its lowest 50% of atoms held. In rev-vdW-DF2 its surface energy is 10% above that of the lowest face that was tried, (0001). In rev-vdW-DF2's tests of this slab with Cl, CO and an adatom, a finer k-mesh than the energies' moved an energy of adsorption by up to 0.02 eV (1.0%), a wider cell (where the site was the same) by 0.008 eV (0.4%), and more held layers by 0.09 eV (4.8%), where the percentages are of those energies' mean size.", "method": "Plane-wave PAW DFT. rev-vdW-DF2 made the structures and vibrations, from starts that learned potentials proposed, and r²SCAN+rVV10, optB88-vdW and RPBE are single points on those structures. optB88-vdW is close kin to rev-vdW-DF2, so their agreement shows little, and RPBE has no dispersion, so it binds large fragments too weakly. A star marks what is adsorbed. Each fragment is alone in its cell on a clean face, where a film that grows is crowded and rough. Energies are electronic, with no zero-point energy unless they say so. The slab is Ru56, with its lowest 28 atoms held, in a cell of 0.93 nm² by 22.5 Å, with a dipole correction. Its k-mesh is 2×2 shifted for structures and 3×3 for energies, which are extrapolated from a Gaussian smearing of 0.2 eV. Each energy had a search for lower electronic states. rev-vdW-DF2's also tested for a magnet, and the other methods have spin only where it found one. Free molecules and solids were relaxed in rev-vdW-DF2 too, in cells and meshes of their own, and each method has one cutoff for them and the slab. Atoms count as bonded within 1.22 times the sum of their covalent radii plus 0.1 Å, and hollows of different stacking aren't told apart. Wavenumbers are with the slab held still, so by the reduced mass the stretch of a bond to one of its atoms is too low, by up to about half where that atom is much the lighter.", "search": "The learned potential PET-MAD relaxed 112 starts, which were made by docking it at random sites. It then tried 96 changes to the lowest. Another learned potential relaxed 144 more starts. DFT relaxed 5 of the proposed structures.", "known_errors": ["Against 9 binding energies of H, O and small molecules on Ru, Rh and Ir, derived from measurements, the mean absolute error was 0.33 eV (29% of the mean size) in rev-vdW-DF2, 0.49 (43%) in r²SCAN+rVV10, 0.33 (29%) in optB88-vdW and 0.29 (25%) in RPBE. In rev-vdW-DF2, all of them were too strong. RPBE's error is mostly that of NH₃ and two alkanes, which it binds too weakly or not at all. In rev-vdW-DF2, 7 differences between them of over 0.2 eV (0.61 on average) were 25% off, and 100% had the right sign. So rev-vdW-DF2 missed our pass mark (0.2 eV and 25%, with differences under 50% off and 85% right in sign). Trends between faces are barely tested. No measured case had a halogen, a precursor or a large ligand, or was on Mo or a compound.", "A random 75 early fragments were searched again, about three times as hard and from another seed. In rev-vdW-DF2 that found a state over 0.1 eV lower (3% of a mean formation energy) in 6 of them, by at most 0.8 eV. The larger ones among them had had about 50 to 65 starts on PET-MAD, where later ones have 112."], "first_starts_that_became_something_else_on_PET-MAD": {"cyclo[C(O)CH(CO)CH]*": 1, "OCCHCHCO*": 1}, "formation_energy_eV": {"reaction": "4 CH4(g) + 2 H2O(g) → CHC(O)CHCO* + 9 H2(g)", "rev-vdW-DF2": 3.69, "r²SCAN+rVV10": 4.09, "optB88-vdW": 3.76, "RPBE": 5.95, "range": "2.26 eV, 52% of their mean size (0.40 eV without RPBE)", "signs": "agree"}, "in_rev-vdW-DF2": {"bonded": "C to 2 Ru (×3); O to 1 Ru; C to 1 Ru; O to 2 Ru", "bonds_to_the_slab_Å": {"C1–Ru(s)": [2.02, 2.1], "C3–Ru(s)": [2.4, 2.48], "O4–Ru(s)": [2.11], "C5–Ru(s)": [2.19], "C7–Ru(s)": [2.08, 2.19], "O8–Ru(s)": [2.13, 2.16]}, "own_bonds_Å": {"C1–H2": 1.11, "C1–C3": 1.49, "C3–O4": 1.33, "C3–C5": 1.45, "C5–H6": 1.09, "C5–C7": 1.43, "C7–O8": 1.35}, "bader_charge_e": -1.42, "bader_charges_e": {"C1": -0.34, "H2": 0.06, "C3": 0.59, "O4": -1.03, "C5": -0.11, "H6": 0.08, "C7": 0.35, "O8": -1.02}, "work_function_eV": {"clean": 5.2, "with_it": 4.94}, "d_band_centre_of_the_bonded_atoms_when_clean_eV": -1.38, "largest_move_of_a_slab_atom_Å": 0.19, "wavenumbers_cm-1": "114 220 269 315 335 365 412 434 483 502 525 567 594 643 797 862 1028 1040 1103 1201 1274 1318 2901 3063", "poses_and_their_eV_above_it_on_the_structures_mesh": [["C to 2 Ru (×3); O to 1 Ru; C to 1 Ru; O to 2 Ru", 0.0], ["C to 2 Ru (×3); O to 2 Ru (×2); C to 1 Ru", 0.09], ["C to 2 Ru (×3); O to 1 Ru; C to 1 Ru; O to 2 Ru", 0.26], ["C to 2 Ru (×3); O to 2 Ru (×2); C to 1 Ru", 0.28], ["C to 2 Ru (×2); O to 1 Ru (×2); C to 1 Ru; C to 3 Ru", 0.36]], "structure_Å": "C1 0.00 0.00 1.46; H2 -0.60 0.10 2.38; C3 1.45 -0.24 1.69; O4 2.32 0.76 1.79; C5 1.80 -1.62 1.93; H6 2.63 -1.94 2.56; C7 0.81 -2.48 1.33; O8 0.82 -3.82 1.49; Ru(s) -0.66 1.29 0.06; Ru(s) -0.64 -1.55 0.18; Ru(s) 2.01 1.21 -0.24; Ru(s) 2.02 -1.56 -0.24; Ru(s) 2.01 -4.25 -0.27; Ru(s) -0.72 -4.26 0.08"}, "run_times": ["a search for a fragment's poses with the learned potential PET-MAD (64 atoms): 441 s on 16 vCPUs (Intel Xeon).", "relaxations with a learned potential, and not DFT (64 atoms): 32 s on one shared H100.", "rev-vdW-DF2 relaxation of a slab, 6 runs (56 to 64 atoms): 27 to 239 s each on 16 vCPUs (AMD EPYC, Intel Xeon).", "rev-vdW-DF2 single point on a slab, with a search for lower electronic states, 4 runs (56 to 64 atoms): 19 to 985 s each on 16 vCPUs (AMD EPYC, Intel Xeon).", "r²SCAN+rVV10 single point on a slab, with a search for lower electronic states, 2 runs (56 to 64 atoms): 134 to 396 s each on 16 vCPUs (AMD EPYC, Intel Xeon).", "optB88-vdW single point on a slab, with a search for lower electronic states, 2 runs (56 to 64 atoms): 45 to 56 s each on 16 vCPUs (AMD EPYC).", "RPBE single point on a slab, with a search for lower electronic states, 2 runs (56 to 64 atoms): 65 to 99 s each on 16 vCPUs (Intel Xeon).", "rev-vdW-DF2 force constants of an adsorbate by finite differences in the DFT code, 2 runs (64 atoms): 236 to 374 s each on 16 vCPUs (AMD EPYC)."]}